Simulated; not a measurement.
{"formula": "RbGaSi3O8", "space_group": "P-1", "property": "band gap", "method": {"name": "HSE06, without phonons or spin–orbit coupling, but for the values that name the coupling", "program": "dft"}, "notes": ["Coordinates of k are in the reciprocal axes of the conventional cell."], "values": {"band_gap_eV": 6.5, "gap_type": "indirect", "valence_top_at": "zone-boundary point k = (0.5, 0, −0.5)", "conduction_bottom_at": "Γ", "least_direct_gap_eV": 6.56, "least_direct_gap_at": "Γ", "band_gap_with_spin_orbit_eV": 6.5}, "structure": {"cell": {"a": 7.326, "b": 7.764, "c": 8.073, "alpha": 111.08, "beta": 105.07, "gamma": 104.37}, "sites": [["Rb", "2i", 0.1442, 0.2958, 0.287], ["Ga", "2i", 0.2106, 0.8152, 0.2032], ["Si", "2i", 0.2387, 0.197, 0.8226], ["Si", "2i", 0.3308, 0.5995, 0.8453], ["Si", "2i", 0.3509, 0.8344, 0.6059], ["O", "2i", 0.0287, 0.1444, 0.8532], ["O", "2i", 0.199, 0.649, 0.9715], ["O", "2i", 0.2446, -0.0057, 0.6748], ["O", "2i", 0.257, 0.7158, 0.3746], ["O", "2i", 0.2712, 0.3583, 0.7369], ["O", "2i", 0.2756, 0.6612, 0.6719], ["O", "2i", 0.405, 0.0635, 0.2983], ["O", "2i", 0.4239, 0.2914, 0.0321]], "relaxed_in": "r²SCAN", "starting_structure": "a guess, made by putting other elements into another crystal's structure, and relaxing or resizing it with learned potentials"}, "ground_state": {"method": "r²SCAN", "program": "dft", "energy_above_hull_meV_per_atom": 0, "band_gap_eV": 5.32, "magnetic_order": "none"}, "notes_on_the_results": {"notes": ["Spin–orbit coupling doesn't change the gap in r²SCAN on this structure, and so is taken not to change HSE06's."], "on_the_method": {"known_error": "In our tests on 19 crystals other than halides to which it gave over 6 eV, HSE06 missed the measured gap, mostly an edge of absorption, by 0.65 eV on average, and was usually too narrow."}}, "run_times": {"this_property": ["HSE06 single point with band energies (26 atoms, 18 k-points, bands at 6 k-points): 39 s on 16 vCPUs (Intel Xeon).", "r²SCAN+SOC single point with band energies (26 atoms, 36 k-points, with a search for the band edges over many further k-points): 39 s on 16 vCPUs (Intel Xeon).", "Together these used 21 vCPU-minutes.", "Of these, the runs added for a study of the band edges with spin–orbit coupling (methods run: r²SCAN+SOC) used 10 vCPU-minutes.", "A calculation may also rest on runs that weren't added for it."]}}